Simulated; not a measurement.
{"formula": "Sr6BiFe(BO3)6", "space_group": "R-3", "property": "band gap", "method": {"name": "HSE06, without phonons or spin–orbit coupling, but for the values that name the coupling", "program": "dft", "known_error": "In our tests on 44 magnetic insulators of 3d metals, HSE06 missed the measured gap, mostly an edge of absorption, by 0.7 eV on average, and was usually too wide."}, "notes": ["The least direct gap is taken within one spin.", "HSE06's band edges were sought on its k-mesh, at points where the ground state's bands lie at or near their edges, and where its own levels pointed to a narrower gap. So a place that symmetry doesn't fix is usually taken from those bands, and is only rough.", "Excitations within a partly filled d shell can absorb light far below this gap.", "That is with the moments along c, and is only an estimate, since a magnet's band edges may be other states in the two methods.", "Coordinates of k are in the reciprocal axes of the conventional cell.", "The remaining notes are on the crystal's structure and ground state.", "r²SCAN+U can choose the wrong magnetic order, or give one to a crystal that really has none."], "caution": "The crystal's structure or ground state is in some doubt; see the notes after the results.", "structure": {"cell": {"a": 12.272, "c": 9.237}, "sites": [["Sr", "18f", 0.0428, 0.4706, 0.3056], ["Bi", "3a", 0, 0, 0], ["Fe", "3b", 0, 0, 0.5], ["B", "18f", 0.0573, 0.1951, 0.2435], ["O", "18f", 0.004, 0.2613, 0.1915], ["O", "18f", 0.0349, 0.8678, 0.156], ["O", "18f", 0.0433, 0.1588, 0.3876]], "relaxed_in": "r²SCAN+U (U = 2.5 eV on Fe)", "starting_structure": "a calculated one from the Materials Cloud three-dimensional crystals database, as copied in the data set Massive Atomic Diversity"}, "values": {"band_gap_eV": 3.27, "gap_type": "indirect, but nearly direct", "valence_top_at": "near k = (0.99, −0.94, 0.07)", "conduction_bottom_at": "zone-boundary point k = (0, 1, 0.5)", "least_direct_gap_eV": 3.3, "least_direct_gap_at": "near k = (0.96, −0.91, 0.09)", "band_gap_with_spin_orbit_eV": 3.22, "sizes_of_the_largest_moments_within_atomic_spheres_μB": {"Fe": 4.1}}, "ground_state": {"method": "r²SCAN+U", "program": "dft", "energy_above_hull_meV_per_atom": 0, "band_gap_eV": 2.39, "band_gap_with_spin_orbit_eV": 2.34, "magnetic_order": "ferromagnetic", "kind_of_order_is_decided_in_this_method": false}, "notes_on_the_results": {"notes": ["At their nearest, the two edges' k-points lie 0.29 Å⁻¹ apart.", "Both edges belong to the minority spin.", "The gap with spin–orbit coupling is HSE06's, less the 0.05 eV that the coupling takes from the gap in r²SCAN+U on this structure.", "The remaining notes are on the crystal's structure and ground state.", "The magnetic order is undecided, since the lowest states are too close to rank with confidence. The spins lie 7.7 Å or more apart and hardly couple, so they would be paramagnetic at all but the lowest temperatures."]}, "run_times": {"this_property": ["HSE06 single point with band energies (32 atoms, 3×3×3 k-mesh, bands at 3 k-points, spin-polarised): 75 s on 16 vCPUs (AMD EPYC)."]}}